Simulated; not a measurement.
{"formula": "NiFeTe3", "space_group": "P-6c2", "property": "electric field gradients and quadrupole couplings", "method": {"name": "r²SCAN", "program": "our DFT code", "known_error": "In our tests on 74 crystals, none a known magnet or with a U, 83 quadrupole couplings lay typically 10% from the measured ones, but small ones can be far off, and in four salts with nearly degenerate d orbitals Fe's Mössbauer splittings were mostly 1.6 to 3 times too large."}, "notes": ["The gradients are for atoms at rest. Vzz is the tensor's principal value of largest size. A coupling is the size of eQVzz/h, for the isotope's tabulated quadrupole moment Q (Stone, IAEA, INDC(NDS)-0833, 2021).", "Spin–orbit coupling is left out, which can move the gradients at and beside Te. In our tests it moved some heavy elements' by next to nothing, and Bi's in Bi₂Se₃ by over half.", "The gradient at Ni is less sure than the known error says. In our repeats of gradients over 0.3 × 10²¹ V/m² that passed our other checks, our DFT code's and VASP's sizes differed by over a quarter at 17 of 48 sites of Ni and 12 of 44 of Ir, against 4% of all others.", "The remaining notes are on the crystal's structure and ground state.", "r²SCAN can give a metal moments that are too large, or that the real one lacks, and can choose the wrong order."], "caution": "Some of these results are doubtful; see the notes after them.", "values": {"sites": {"Ni": {"Vzz_1e21_V_per_m2": -1.33, "asymmetry": 0.1, "Vzz_axis": "along c (towards a neighbouring Ni)", "isotope": "61Ni", "quadrupole_coupling_size_MHz": 5.22, "highest_NQR_line_MHz": 2.61}, "Fe": {"Vzz_1e21_V_per_m2": 2.43, "asymmetry": 0.87}, "Te": {"Vzz_1e21_V_per_m2": -20.7, "asymmetry": 0.28}}}, "structure": {"cell": {"a": 6.892, "c": 5.379}, "sites": [["Ni", "2a", 0, 0, 0], ["Fe", "2c", "1/3", "2/3", 0], ["Te", "6k", 0.3351, 0.0117, 0.25]], "relaxed_in": "r²SCAN", "starting_structure": "a calculated one from the Alexandria database"}, "ground_state": {"method": "r²SCAN", "program": "our DFT code", "energy_above_hull_meV_per_atom": 114, "magnetic_order": "antiferromagnetic"}, "notes_on_the_results": {"notes": ["At Ni, a coarser mesh of k-points changes the gradient by 10%.", "Among the atoms of Ni, Vzz lies along 2 different directions.", "By Löwdin's projections, Ni's d orbitals hold 8.90 electrons, and dxy + dx²−y² − (dxz + dyz)/2 − dz² is −0.01, with z along the axis of Vzz. These counts move charge from anions to cations, so they compare only between sites with like neighbours, and to about 0.03 electron. A positive imbalance makes Vzz more positive, but uneven p orbitals, which aren't counted, often outweigh it.", "At Fe and Te, a coarser mesh of k-points may change the gradient by up to a quarter, or by 0.04 × 10²¹ V/m² where it is small.", "The gradients are those of the magnetic state, whose order, uneven filling of the orbitals or slight distortion can give a site a gradient or an asymmetry that the structure's symmetry forbids. Where it makes a site's atoms differ, the largest is given. Vzz runs from −20.7 to −19.1 at Te. An NQR line leaves out the hyperfine field of that order, which would split it.", "Where the asymmetry is near 1, Vzz's sign and axis say little.", "The remaining notes are on the crystal's structure and ground state.", "In its magnetic order, a distortion strains the crystal by up to 0.4% and shifts atoms by up to 0.02 Å, which is averaged out in the structure that is given."]}, "run_times": {"this_property": ["Our DFT code, r²SCAN single point with electric field gradients, 2 runs (20 atoms, spin-polarised): 2.1 min (432 k-points) and 4.5 min (210 k-points) on 16 vCPUs.", "Our DFT code, r²SCAN single point (20 atoms, 384 k-points, spin-polarised): 2.1 min on 16 vCPUs (AMD EPYC).", "Together these used 2.3 vCPU-hours."]}}